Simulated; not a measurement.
{"formula": "Na3Cd2OsO6", "space_group": "C2/m", "property": "Mössbauer parameters", "of": {"nucleus": "189Os"}, "method": {"name": "r²SCAN", "program": "dft", "known_error": "These runs use the DFT code's usual PAW data, as the ground state did."}, "notes": ["The parameters are for atoms at rest. Velocities are for the γ ray of 36.2 keV. The coupling is eQVzz, for the ground level's tabulated quadrupole moment Q of +860 mb (Stone, IAEA, INDC(NDS)-0833, 2021).", "The hyperfine field rests on the calculated magnetic order, leaves out its orbital and dipolar parts, which can be as large, and isn't given as a value. It has hardly been tested at this nucleus, and may be several times off.", "The isomer shift is against a source of ¹⁸⁹Ir, from the density at the nucleus by a straight line that is fitted to the measured shifts of 5 sites. So few sites, none of them in an alloy, make the known error itself unsure, and three of them are complex ions, which we calculated in salts of our own choice. We haven't compared this nucleus's calculated couplings with measured ones.", "Spin–orbit coupling is left out, which can move the gradients at and beside Os. In our tests it moved some heavy elements' by next to nothing, and Bi's in Bi₂Se₃ by over half.", "The gradients are those of the magnetic state, whose order, uneven filling of the orbitals or slight distortion can give a site a gradient or an asymmetry that the structure's symmetry forbids.", "The gradient at Os depends on how its open d shell is filled, which spin–orbit coupling, left out here, can change. In our tests on four salts of Fe with nearly degenerate d orbitals, the splittings were mostly 1.6 to 3 times too large.", "The remaining notes are on the crystal's structure and ground state.", "With spin–orbit coupling a gap in r²SCAN is usually too narrow, so it needn't be nearer the real one than the gap without.", "The magnetic orders were compared without spin–orbit coupling, which is strong on Os, and can change which is lowest.", "r²SCAN can choose the wrong magnetic order, or give one to a crystal that really has none."], "caution": "The crystal's structure or ground state is in some doubt; see the notes after the results.", "values": {"sites": {"Os": {"isomer_shift_mm_per_s": -0.14, "quadrupole_coupling_mm_per_s": -3.17, "Vzz_1e21_V_per_m2": -4.45, "asymmetry": 0.27, "Vzz_axis": "towards a neighbouring O", "contact_hyperfine_field_T": null}}}, "structure": {"cell": {"a": 5.689, "b": 9.801, "c": 5.674, "beta": 110.15}, "sites": [["Na", "2a", 0, 0, 0], ["Na", "4g", 0, 0.3332, 0], ["Cd", "4h", 0, 0.1669, 0.5], ["Os", "2d", 0, 0.5, 0.5], ["O", "4i", 0.2816, 0, 0.7071], ["O", "8j", 0.2161, 0.3551, 0.7157]], "relaxed_in": "r²SCAN", "starting_structure": "a calculated one, made by putting other elements into a structure from the Materials Project or the Crystallography Open Database and relaxing it with the learned potential PET-OMat"}, "ground_state": {"method": "r²SCAN", "program": "dft", "energy_above_hull_meV_per_atom": 0, "magnetic_order": "antiferromagnetic"}, "notes_on_the_results": {"notes": ["At Os the calculation gives a contact hyperfine field of size 97.2 T.", "By Löwdin's projections in the DFT code, Os's d orbitals hold 5.69 electrons, and dxy + dx²−y² − (dxz + dyz)/2 − dz² is 0.00, with z along the axis of Vzz. These counts move charge from anions to cations, so they compare only between sites with like neighbours, and to about 0.03 electron. A positive imbalance makes Vzz more positive, but uneven p orbitals, which aren't counted, often outweigh it.", "The remaining notes are on the crystal's structure and ground state.", "A non-collinear magnetic order, of which none was calculated, is likely to be lower.", "Without a U, the gap in r²SCAN of a compound with moments on an open d shell can be several times too narrow."]}, "run_times": {"this_property": ["r²SCAN single point with electric field gradients (24 atoms, 144 k-points, spin-polarised): 58 s on 16 vCPUs (Intel Xeon).", "r²SCAN single point (24 atoms, 144 k-points, spin-polarised): 94 s on 16 vCPUs (Intel Xeon).", "Together these used 41 vCPU-minutes."]}}